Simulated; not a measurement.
{"formula": "La3LuBeS7", "space_group": "P6_3", "property": "effective masses", "method": {"name": "r²SCAN without spin–orbit coupling or phonons, as the bare bands' conductivity masses, averaged over each edge's carriers at 300 K", "program": "The DFT code and BoltzTraP2 26.3.1", "known_error": "In our tests against HSE06 with spin–orbit coupling, r²SCAN's mean masses were 8% off for the electrons of 12 semiconductors and 13% off for the holes of nine, which were mostly too light."}, "notes": ["A carrier's mass is the harmonic mean over directions.", "The distance to the next band is the least at one k-point, among the states within 0.1 eV of the edge.", "Coordinates of k are in the reciprocal axes of the conventional cell.", "The remaining notes are on the crystal's structure and ground state.", "The gap in r²SCAN is typically 20 to 30% too narrow, by our tests."], "structure": {"cell": {"a": 10.272, "c": 6.22}, "sites": [["La", "6c", 0.1397, 0.3968, 0], ["Lu", "2a", 0, 0, 0.2971], ["Be", "2b", "1/3", "2/3", 0.4118], ["S", "2b", "1/3", "2/3", 0.7585], ["S", "6c", 0.085, 0.2364, 0.5492], ["S", "6c", 0.1151, 0.5944, 0.2806]], "relaxed_in": "r²SCAN", "starting_structure": "a calculated one from the Materials Project"}, "values": {"electron_mass_mₑ": 1.0, "electron_masses_by_direction_mₑ": {"in the ab plane": 26, "along c": 0.34}, "electron_density_of_states_mass_mₑ": 3.4, "effective_density_of_conduction_states_at_300_K_per_cm3": 1.6e+20, "conduction_bottom_at": "K", "distance_to_the_next_conduction_band_eV": 0.84, "hole_mass_mₑ": 1.1, "hole_masses_by_direction_mₑ": {"in the ab plane": 1.1, "along c": 1.1}, "hole_density_of_states_mass_mₑ": 1.5, "effective_density_of_valence_states_at_300_K_per_cm3": 4.6e+19, "valence_top_at": "near k = (0, 0, 0.05)", "distance_to_the_next_valence_band_eV": 0.0}, "ground_state": {"method": "r²SCAN", "program": "dft", "energy_above_hull_meV_per_atom": 95, "magnetic_order": "none"}, "run_times": {"this_property": ["r²SCAN single point with band energies, 6 runs (24 atoms, 36 k-points): from 16 s (bands at 16 k-points) to 2.4 min (bands at 320 k-points) on 16 vCPUs (AMD EPYC), summing to 7.3 min.", "r²SCAN single point with band energies (24 atoms, 36 k-points, bands at 1 k-point): 29 s on 4 vCPUs (AMD EPYC).", "BoltzTraP2, band interpolation and Boltzmann transport (24 atoms, 6 bands, 258 irreducible k-points): 13 s on 4 vCPUs (AMD EPYC).", "Together these used 2.0 vCPU-hours."]}}